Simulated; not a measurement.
{"formula": "Nb4AlC3", "space_group": "P6_3/mmc", "property": "the elastic constants, and the bulk, shear and Young's moduli", "method": {"name": "small strains, starting from the crystal as relaxed in BEEF-vdW", "program": "VASP 6.6.1", "run_in": "BEEF-vdW", "as_run": ["VASP strained the relaxed crystal, in BEEF-vdW."], "in_general": "The cell is strained slightly along each independent direction, its atoms are relaxed, and the elastic constants are read from the stresses, in the ground state's own method and magnetic order. The moduli are Hill's means for a dense polycrystal at 0 K. They say how a perfect crystal gives at first, and nothing of when it yields or breaks. Our DFT code, VASP or ABINIT gives the forces and stresses, and our own scripts fit the constants to them. Outside our DFT code they also relax the atoms, and they correct VASP's stress for its cutoff."}, "notes": ["VASP strained the relaxed crystal, in BEEF-vdW."], "caution": "Some of these results are doubtful; see the notes after them.", "structure": {"cell": {"a": 3.147, "c": 24.338}, "sites": [["Nb", "4e", 0, 0, 0.1569], ["Nb", "4f", "1/3", "2/3", 0.0551], ["Al", "2c", "1/3", "2/3", 0.25], ["C", "2a", 0, 0, 0], ["C", "4f", "1/3", "2/3", 0.6083]], "relaxed_in": "BEEF-vdW", "starting_structure": "a calculated one from the Materials Project"}, "values": {"bulk_modulus_in_GPa": 215, "shear_modulus_in_GPa": 147, "Young's_modulus_in_GPa": 360}, "notes_on_the_results": {"notes": ["Elastic constants in GPa (atoms relaxed under strains of about 2%, x along a and y in the plane of a and b): C₁₁ = 421, C₁₂ = 122, C₁₃ = 128, C₃₃ = 345, C₄₄ = 161.", "A polycrystal, by Hill's mean: bulk modulus 215 GPa, shear modulus 147 GPa, Young's modulus 360 GPa, Poisson's ratio 0.22.", "A strain moves atoms by up to 0.06 Å, so a constant may depend on the strain's size."]}, "run_times": {"this_calculation": ["The learned potential PET-OMat, finite-difference Hessian to precondition DFT's relaxation, 5 runs (16 atoms): 7 to 15 s each on 4 vCPUs (AMD EPYC), summing to 64 s.", "VASP, BEEF-vdW relaxation in a fixed cell for the elastic constants, 5 runs (16 atoms, 972 k-points): from 5.8 min (2 steps) to 45 min (4 steps) on 32 vCPUs (AMD EPYC), summing to 1.9 h.", "VASP, BEEF-vdW single point for the elastic constants (16 atoms, 972 k-points): 3.9 min on 32 vCPUs (AMD EPYC).", "Together these used 63 vCPU-hours."]}}